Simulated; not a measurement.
{"formula": "CaAg2SnF8", "space_group": "P2/m", "property": "band gap", "method": {"name": "HSE06, without phonons or spin–orbit coupling, but for the values that name the coupling", "program": "dft", "known_error": "In our tests on 80 compounds of Cu or Ag, HSE06 missed the measured gap by 0.35 eV on average, and was usually too narrow."}, "notes": ["The change that spin–orbit coupling makes to the gap is from HSE06 made self-consistent with it.", "Coordinates of k are in the reciprocal axes of the conventional cell."], "caution": "The crystal's structure or ground state is in some doubt; see the notes after the results.", "structure": {"cell": {"a": 4.16, "b": 7.267, "c": 5.762, "beta": 96.02}, "sites": [["Ag", "2i", 0, 0.2436, 0], ["Ca", "1g", 0.5, 0, 0.5], ["Sn", "1h", 0.5, 0.5, 0.5], ["F", "2m", 0.0295, 0, 0.2724], ["F", "2n", 0.0888, 0.5, 0.2952], ["F", "4o", 0.4119, 0.2863, 0.7035]], "relaxed_in": "r²SCAN", "starting_structure": "a calculated one from the Alexandria database"}, "values": {"band_gap_eV": 3.23, "gap_type": "direct", "valence_top_at": "Γ", "conduction_bottom_at": "Γ", "least_direct_gap_eV": 3.23, "band_gap_with_spin_orbit_eV": 3.18, "least_direct_gap_with_spin_orbit_eV": 3.18}, "ground_state": {"method": "r²SCAN", "program": "dft", "energy_above_hull_meV_per_atom": 77, "band_gap_eV": 1.76, "band_gap_with_spin_orbit_eV": 1.71, "magnetic_order": "none"}, "notes_on_the_results": {"notes": ["The valence bands are as high at the zone-boundary point k = (0.5, 0, 0), to within 0.01 eV.", "The remaining notes are on the crystal's structure and ground state.", "The crystal's relaxation moved far from the starting structure."]}, "run_times": {"this_property": ["HSE06 single point with band energies (12 atoms, 48 k-points, bands at 4 k-points): 18 s on 16 vCPUs (AMD EPYC).", "HSE06 single point (12 atoms, 24 k-points): 9 s on 16 vCPUs (AMD EPYC).", "HSE06+SOC single point (12 atoms, 24 k-points): 46 s on 16 vCPUs (AMD EPYC).", "Together these used 19 vCPU-minutes."]}}